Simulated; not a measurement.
{"formula": "FeOCl", "space_group": "Pmmn", "property": "the band gap in LAK, TASK, mTASK or HLE17, semilocal stand-ins for a hybrid", "method": {"name": "a meta-GGA made for gaps, starting from the crystal as relaxed in r²SCAN+U+rVV10 (U = 2.5 eV on Fe)", "program": "VASP 6.6.1", "settings": {"functional": "TASK"}, "run_in": "TASK", "in_general": "Each meta-GGA is self-consistent on the ground state's structure and magnetic order, without spin–orbit coupling. In our tests against measured gaps, mean errors for s–p semiconductors and wide-gap insulators were: TASK +0.1 and −0.5 eV, mTASK +0.4 and +0.5, LAK −0.2 and −2.4, HLE17 −0.3 and −1.7, and r²SCAN −0.6 and −2.5. All were low for oxides with empty d shells, and TASK averaged −0.7 in oxides and fluorides. VASP gives the levels, and our own scripts find the band edges. Any check in GPAW calls Libxc through a wrapper of our own for LAK and HLE17, and makes some of its PAW files afresh."}, "structure": {"origin_choice": 2, "cell": {"a": 3.297, "b": 3.779, "c": 7.9}, "sites": [["Fe", "2a", 0.25, 0.25, 0.1155], ["O", "2b", 0.25, 0.75, 0.048], ["Cl", "2b", 0.25, 0.75, 0.668]], "relaxed_in": "r²SCAN+U+rVV10 (U = 2.5 eV on Fe)", "starting_structure": "a measured one from the Crystallography Open Database"}, "values": {"band_gap_in_TASK_in_eV": 1.97, "excess_of_the_least_direct_gap_over_the_band_gap_in_TASK_in_eV": 0.01}, "notes_on_the_results": {"notes": ["Band gap in TASK, by VASP, on the structure and in the magnetic order that r²SCAN+U+rVV10 gave: 1.97 eV, indirect. The least direct gap is 1.98 eV. That is in the zone of the magnetic cell, which is twice as large as the crystal's primitive cell and folds its bands.", "Band gap in r²SCAN+U+rVV10 itself, by our DFT code in the ground state: 2.14 eV, indirect.", "Moments within atomic spheres in TASK: Fe 3.93 μB (r²SCAN+U+rVV10 has 3.89), O 0.18 μB (r²SCAN+U+rVV10 has 0.18), Cl 0.17 μB (r²SCAN+U+rVV10 has 0.18)."]}, "run_times": {"this_calculation": ["VASP, TASK ground state and band-edge search, including its r²SCAN start (12 atoms, 63 k-points, spin-polarised): 13 min on 16 vCPUs (AMD EPYC)."]}}